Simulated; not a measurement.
{"formula": "BaZn2F6", "space_group": "C2/m", "property": "Bader charges", "method": {"name": "r²SCAN, with Bader's analysis of the density", "program": "our DFT code", "known_error": "In our tests on over 100 crystals, our DFT code's and VASP's mean charges of an element differed by 0.01 e in the median, and by about 0.3 e at most, in perchlorates, where our DFT code's match a calculation with all the electrons."}, "notes": ["A Bader charge is not an oxidation state: in a salt it's usually smaller, and in an alloy it also counts how the atoms share the space.", "Our own script averages the atoms' charges, and gives any maximum of the density on a bond between two like atoms of a non-metal or metalloid to those atoms.", "The remaining notes are on the crystal's structure and ground state.", "The gap of a halide in r²SCAN is typically 25 to 35% too narrow, by our tests."], "caution": "The crystal's structure or ground state is in some doubt; see the notes after the results.", "values": {"mean_charges_e": {"Ba": 1.75, "Zn": 1.51, "F": -0.8}, "mean_basin_volumes_Å3": {"Ba": 25.5, "Zn": 8.9, "F": 15.8}}, "structure": {"cell": {"a": 10.124, "b": 4.143, "c": 7.699, "beta": 117.62}, "sites": [["Ba", "2a", 0, 0, 0], ["Zn", "4i", 0.1722, 0, 0.5839], ["F", "4i", 0.0152, 0, 0.6737], ["F", "4i", 0.2901, 0, 0.4247], ["F", "4i", 0.3289, 0, 0.8571]], "relaxed_in": "r²SCAN", "starting_structure": "a calculated one from the Alexandria database"}, "ground_state": {"method": "r²SCAN", "program": "our DFT code", "energy_above_hull_meV_per_atom": 52, "magnetic_order": "none"}, "notes_on_the_results": {"notes": ["The basins leave out 4% of the cell, where the density is under 0.001 electrons per bohr³.", "The remaining notes are on the crystal's structure and ground state.", "Another structure of this formula, one from Alexandria in space group P-31m, lies 28 meV per atom below the crystal."]}, "run_times": {"this_property": ["Our DFT code, r²SCAN single point with Bader charges (9 atoms, 288 k-points): 16 s on 4 vCPUs (AMD EPYC)."]}}